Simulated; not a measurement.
{"formula": "Pb3Bi2S6", "space_group": "Cmcm", "property": "relaxed structure and ground state", "method": {"name": "SCAN", "program": "VASP 6.6.1", "in_general": "The crystal is relaxed with density functional theory in VASP, a plane-wave PAW code, using SCAN, a meta-GGA functional, with spin. DFT starts from a learned potential's guess (PET-MAD or PET-OMat) where that lies near the starting structure, and from the starting structure too where the guess goes far. A few collinear magnetic orders are tried wherever a moment survives, and the relaxation keeps the starting symmetry unless such an order lowers it. All this is at 0 K, for perfectly ordered crystals, without zero-point energy, spin–orbit coupling, a Hubbard U or long-range dispersion forces. VASP gives the energies, forces and stresses, and our own optimiser moves the atoms and the cell, with the stress corrected for the finite cutoff.", "caveats": ["Spin–orbit coupling, which is left out, may narrow or close this gap. In our tests on 266 insulators with bismuth, pooled over methods from PBE and r²SCAN to hybrids and G₀W₀, it took 0.45 eV off the gap in the median, and up to 1.7.", "The real crystal has Pb and Bi mixed almost equally on two sites. This is an ordered model of it, with Bi on the one that it seems to prefer."]}, "structure": {"cell": {"a": 4.102, "b": 13.49, "c": 20.767}, "sites": [["Pb", "4c", 0, 0.1879, 0.25], ["Bi", "8f", 0, 0.0839, 0.6323], ["Pb", "8f", 0, 0.3573, 0.5478], ["S", "4a", 0, 0, 0], ["S", "4c", 0, 0.8311, 0.25], ["S", "8f", 0, 0.2726, 0.1053], ["S", "8f", 0, 0.4525, 0.6638]], "relaxed_in": "SCAN", "starting_structure": "a guess, made by exchanging Pb and Bi on two sites of an entry of the Crystallography Open Database", "before_relaxation": {"space_group": "Cmcm", "cell": {"a": 4.09, "b": 13.58, "c": 20.51}, "sites": [["Pb", "4c", 0, 0.1632, 0.25], ["Bi", "8f", 0, 0.082, 0.6428], ["Pb", "8f", 0, 0.3622, 0.5441], ["S", "4a", 0, 0, 0], ["S", "4c", 0, 0.81, 0.25], ["S", "8f", 0, 0.275, 0.087], ["S", "8f", 0, 0.457, 0.673]]}}, "values": {"volume_Å3_per_atom": 26.11, "density_g_per_cm3": 7.12, "formation_energy_eV_per_atom": -0.449, "band_gap_eV": 0.88, "least_direct_gap_eV": 0.88, "magnetic_order": "none"}, "notes_on_the_results": {"notes": ["Relaxed Pb₃Bi₂S₆: space group Cmcm, 22 atoms in the primitive cell, 26.11 Å³ per atom, 7.12 g/cm³", "Neighbours: Pb1 has 8 S (2 at 2.82, 2 at 3.21 and 4 at 3.32 Å, the nearest two 93° apart). Bi has 6 S at 2.70 to 2.97 Å [BiS₆ octahedron, uneven bonds, angles 84 to 95°]. Pb2 has 6 S (5 at 2.73 to 2.98 and 1 at 3.38 Å). S1 has 2 Bi at 2.97 Å and 4 Pb at 2.98 Å. S2 has 2 Bi at 2.70 Å and 2 Pb at 2.82 Å. S3 has 2 Bi at 2.88 Å and 4 Pb (2 at 2.95, 1 at 3.21 and 1 at 3.38 Å). S4 has 3 Pb (1 at 2.73 and 2 at 3.32 Å) and 2 Bi at 2.79 Å.", "DFT ends in this structure both from the starting structure and from a learned potential's guess.", "Formation energy: −0.449 eV per atom, from fcc Pb (space group Fm-3m), rhombohedral Bi (space group R-3m) and orthorhombic S₈ (space group Fddd).", "Magnetism: no moments survive from a start with parallel spins.", "Band gap (SCAN): 0.88 eV, direct, at the zone-boundary point k = (0, 1, 0). Spin–orbit coupling, which is left out, may narrow or close this gap. In our tests on 266 insulators with bismuth, pooled over methods from PBE and r²SCAN to hybrids and G₀W₀, it took 0.45 eV off the gap in the median, and up to 1.7. Here k is in the reciprocal axes of the conventional cell."]}, "run_times": {"this_calculation": ["The learned potential PET-MAD, first guess at the structure, which DFT may not use (22 atoms): 9 s on 4 vCPUs (Intel Xeon).", "VASP, SCAN single point, 2 runs (22 atoms, 12 k-points, spin-polarised, light settings): 14 to 15 min each on 4 vCPUs (AMD EPYC).", "VASP, SCAN single point (22 atoms, 40 k-points): 6.0 min on 16 vCPUs (AMD EPYC).", "The learned potential PET-OMat, finite-difference Hessian to precondition DFT's relaxation, 4 runs (22 atoms): 8 to 12 s each on 4 vCPUs (AMD EPYC), summing to 38 s.", "VASP, SCAN relaxation, 4 runs (22 atoms): from 12 min (12 k-points, 6 steps) to 45 min (24 k-points, 5 steps) on 16 vCPUs, summing to 1.9 h.", "VASP, SCAN single point with band energies (22 atoms, 40 k-points, bands at 85 k-points): 30 min on 16 vCPUs (AMD EPYC).", "Together these used 42 vCPU-hours."]}}